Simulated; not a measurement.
{"material": "Sb(0001) on Mo₂C(110) (ζ-Fe₂N structure)", "family": "metal films on conducting carbides and nitrides", "design": {"metal": "Sb(0001)", "substrate": "Mo2C(110)"}, "interface": "Sb(0001) on Mo₂C(110) (ζ-Fe₂N structure)", "metal_structure": "α-arsenic", "model": "A clean film on a clean face, at 0 K. It is strained to a common cell with at least six of its atoms to a layer, and never to a smaller one or a multiple of that, even where the two lattices match, so it usually meets the face at many different sites. The work of adhesion is the work to part them, or twice the metal's surface energy if that is less. The contact angle follows from it by the Young–Dupré equation.", "method": "r²SCAN+rVV10 with PAW at 450 eV, in the DFT code. The learned potential PET-MAD searched for the face's reconstruction and the film's placing, and DFT relaxed the lowest that it found, with the ceramic's lower half held and the film's outer layers rigid. There is no dipole correction. Each material's crystal and surface energy, and an insulator's band edges, were calculated once beforehand, and aren't among this design's timed runs.", "check_against_measurements": {"summary": "The work of adhesion was compared with published wetting, mostly read at second hand (Samsonov 1980, Xiao 1996, Nicholas 1998, Frage 2002, and others). Nearly all is of liquid drops, whose works were divided by 0.78, the median ratio of the liquids' measured tensions to the calculated surface energies. Only six pairs on these crystals were scored, too few for a verdict. Changes between Ag, Cu, Co and Ni on TiN were 0.89 J/m² off, against 1.68 for predicting none. The one change of substrate was 2.7 J/m² off, against a single doubtful angle for Co on ZrN, so the least change is supported only for a change of metal. On TiN and TiC, Ag, Cu, Co and Sn came out 0.5 to 1.2 J/m² too high. Pairs that reacted in the laboratory or were disputed were left out, though some are allowed here, such as Co on TiC. The angle was not scored, and the height is unchecked. Those six are all on the rock salt structure. Two that were found later, Cu on Mo₂C and Ag on Ti₂SnC, were missed by 0.1 and 0.2 J/m². The second was calculated to wet fully, so its value is just twice silver's surface energy. The other structures are unchecked, as are films of Sb, Bi and compounds.", "properties": {"work of adhesion": {"bar": "missed, with an error in a change of 1.30 J/m² where at most 0.45 was allowed, on 4 independent changes where 8 were needed", "least_change_taken_as_resolved": "1.5 J/m²"}}}, "known_limit": "The work to part is the strained film's, while the metal's surface energy is the unstrained one. The contact angle, the cap on the work of adhesion and any interface energy therefore mix the two, and may be biased where the strain changes the film's area by over 5%, as it does in this cell. The size of that bias wasn't calculated.", "warnings": ["To fit the cell, the film is strained by over 7% in one direction, far more than a thick film would hold. The work to part is that strained film's, while the metal's surface energy, which sets the contact angle and caps the work of adhesion, is the unstrained one."], "caution": "Some of these results are doubtful; see the notes after them.", "work_of_adhesion_J_per_m2": 0.6, "work_to_part_J_per_m2": 2.15, "work_to_part_before_sides_relax_J_per_m2": 2.82, "work_to_part_by_PET_MAD_J_per_m2": 1.71, "given_back_as_sides_relax_J_per_m2": {"film": 0.39, "ceramic": 0.28}, "contact_angle_degrees": 0, "metal_surface_energy_J_per_m2": 0.3, "ceramic_surface_energy_mean_of_both_faces_J_per_m2": 3.33, "first_layer_above_highest_ceramic_atom_angstrom": 1.69, "first_layer_to_nearest_ceramic_atom": {"Sb–Mo": {"least_angstrom": 2.67, "mean_angstrom": 2.76, "film_atoms": 8, "film_atoms_near_the_least": 8, "near_means_within_angstrom": 0.35}, "Sb–C": {"least_angstrom": 2.94, "mean_angstrom": 3.39, "film_atoms": 8, "film_atoms_near_the_least": 2, "near_means_within_angstrom": 0.35}}, "in_the_top_angstrom_of_a_cell_of_the_bare_face": "4 Mo and 2 C", "area_angstrom2": 119.5, "film_principal_strains": [0.0225, -0.0993], "angle_as_laid_between_film_shortest_in_plane_bond_and_face_shortest_repeat_degrees": 0.0, "k_mesh": [3, 2, 1], "crystals": ["Mo₂C is indexed in Pbcn, with a = 4.718 Å, b = 6.040 Å, c = 5.197 Å, as DFT relaxed it. It started from the Materials Project's entry mp-1552, which PET-MAD relaxed first.", "Sb is indexed in R-3m, with a = 4.328 Å, c = 11.344 Å, as DFT relaxed it. It started from the Crystallography Open Database's entry 9009655, which PET-MAD relaxed first."], "structure_relaxed_by_PET_MAD": {"cell_angstrom": [[-7.664, 0.0, 0.0], [0.0, -15.592, 0.0], [0.0, 0.0, 32.348]], "elements": ["Mo", "Mo", "Mo", "Mo", "Mo", "Mo", "Mo", "Mo", "Mo", "Mo", "Mo", "Mo", "C", "C", "C", "C", "C", "C", "C", "C", "C", "C", "C", "C", "Mo", "Mo", "Mo", "Mo", "Mo", "Mo", "Mo", "Mo", "Mo", "Mo", "Mo", "Mo", "Mo", "Mo", "Mo", "Mo", "Mo", "Mo", "Mo", "Mo", "Mo", "Mo", "Mo", "Mo", "C", "C", "C", "C", "C", "C", "C", "C", "C", "C", "C", "C", "Mo", "Mo", "Mo", "Mo", "Mo", "Mo", "Mo", "Mo", "Mo", "Mo", "Mo", "Mo", "Mo", "Mo", "Mo", "Mo", "Mo", "Mo", "Mo", "Mo", "Mo", "Mo", "Mo", "Mo", "C", "C", "C", "C", "C", "C", "C", "C", "C", "C", "C", "C", "Mo", "Mo", "Mo", "Mo", "Mo", "Mo", "Mo", "Mo", "Mo", "Mo", "Mo", "Mo", "Sb", "Sb", "Sb", "Sb", "Sb", "Sb", "Sb", "Sb", "Sb", "Sb", "Sb", "Sb", "Sb", "Sb", "Sb", "Sb", "Sb", "Sb", "Sb", "Sb", "Sb", "Sb", "Sb", "Sb", "Sb", "Sb", "Sb", "Sb", "Sb", "Sb", "Sb", "Sb", "Sb", "Sb", "Sb", "Sb", "Sb", "Sb", "Sb", "Sb", "Sb", "Sb", "Sb", "Sb", "Sb", "Sb", "Sb", "Sb"], "positions_angstrom": [[-3.366, -8.186, 5.5], [-3.366, -2.988, 5.5], [-3.366, -13.383, 5.5], [-7.199, -10.007, 5.5], [-7.199, -4.809, 5.5], [-7.199, -15.204, 5.5], [-0.824, -7.283, 6.356], [-0.824, -2.085, 6.356], [-0.824, -12.48, 6.356], [-4.656, -5.712, 6.356], [-4.656, -0.514, 6.356], [-4.656, -10.909, 6.356], [-2.696, -6.386, 5.951], [-2.696, -1.188, 5.951], [-2.696, -11.583, 5.951], [-6.528, -6.607, 5.952], [-6.528, -1.41, 5.952], [-6.528, -11.805, 5.952], [-0.053, -9.089, 7.166], [-0.053, -3.892, 7.166], [-0.053, -14.287, 7.166], [-3.885, -9.102, 7.166], [-3.885, -3.905, 7.166], [-3.885, -14.3, 7.166], [-1.97, -10.02, 7.127], [-1.97, -4.823, 7.127], [-1.97, -15.218, 7.127], [-5.802, -8.171, 7.127], [-5.802, -2.974, 7.127], [-5.802, -13.369, 7.127], [-6.932, -5.63, 8.102], [-6.932, -0.432, 8.102], [-6.932, -10.827, 8.102], [-3.101, -7.365, 8.102], [-3.101, -2.167, 8.102], [-3.101, -12.562, 8.102], [-0.57, -8.189, 8.992], [-0.57, -2.992, 8.992], [-0.57, -13.386, 8.992], [-4.404, -10.002, 8.992], [-4.404, -4.805, 8.992], [-4.404, -15.2, 8.992], [-5.556, -7.382, 9.909], [-5.556, -2.185, 9.909], [-5.556, -12.58, 9.909], [-1.724, -5.612, 9.909], [-1.724, -0.414, 9.909], [-1.724, -10.809, 9.909], [-7.485, -6.497, 9.95], [-7.485, -1.299, 9.95], [-7.485, -11.694, 9.95], [-3.652, -6.497, 9.95], [-3.652, -1.299, 9.95], [-3.652, -11.694, 9.95], [-4.82, -9.102, 10.849], [-4.81, -3.897, 10.853], [-4.82, -14.306, 10.858], [-0.988, -9.091, 10.858], [-0.977, -3.895, 10.843], [-0.986, -14.286, 10.856], [-6.746, -9.994, 10.91], [-6.73, -4.8, 10.898], [-6.744, -15.193, 10.918], [-2.909, -8.197, 10.91], [-2.902, -2.994, 10.909], [-2.913, -13.398, 10.907], [-4.07, -5.594, 11.807], [-4.087, -0.419, 11.824], [-4.085, -10.799, 11.81], [-0.243, -7.389, 11.807], [-0.227, -2.207, 11.81], [-0.267, -12.576, 11.818], [-5.294, -8.206, 12.71], [-5.289, -3.008, 12.71], [-5.293, -13.406, 12.715], [-1.48, -9.974, 12.724], [-1.437, -4.801, 12.688], [-1.47, -15.171, 12.723], [-6.428, -5.585, 13.639], [-6.462, -0.392, 13.675], [-6.468, -10.755, 13.635], [-2.618, -7.409, 13.65], [-2.601, -2.226, 13.658], [-2.63, -12.61, 13.639], [-4.532, -6.509, 13.694], [-4.542, -1.308, 13.755], [-4.561, -11.706, 13.71], [-0.699, -6.498, 13.712], [-0.71, -1.302, 13.671], [-0.738, -11.641, 13.752], [-1.921, -8.992, 14.672], [-1.796, -3.898, 14.592], [-1.866, -14.204, 14.661], [-5.68, -9.156, 14.647], [-5.658, -3.979, 14.673], [-5.753, -14.36, 14.634], [-7.6, -8.29, 14.49], [-7.55, -3.048, 14.519], [-7.609, -13.417, 14.484], [-3.773, -9.942, 14.501], [-3.729, -4.764, 14.502], [-3.782, -15.076, 14.517], [-1.094, -5.532, 15.448], [-1.233, -0.348, 15.459], [-1.173, -10.66, 15.517], [-5.123, -7.419, 15.467], [-4.92, -2.32, 15.475], [-5.025, -12.664, 15.46], [-7.272, -5.035, 17.74], [-10.256, -2.324, 16.78], [-7.508, -8.73, 17.225], [-10.978, -5.936, 17.009], [-7.394, -12.647, 17.138], [-11.327, -10.802, 17.146], [-7.004, -17.16, 16.953], [-11.493, -14.436, 17.315], [-12.435, -4.521, 19.115], [-8.553, -2.936, 19.139], [-12.519, -8.396, 18.179], [-8.749, -6.995, 19.147], [-12.795, -12.563, 19.131], [-8.929, -10.873, 18.83], [-12.286, -17.001, 18.654], [-8.847, -14.872, 18.183], [-10.407, -4.919, 21.557], [-6.575, -2.97, 21.557], [-10.407, -8.817, 21.557], [-6.575, -6.868, 21.557], [-10.407, -12.715, 21.557], [-6.575, -10.766, 21.557], [-10.407, -16.613, 21.557], [-6.575, -14.664, 21.557], [-7.852, -4.919, 23.067], [-11.684, -2.97, 23.067], [-7.852, -8.817, 23.067], [-11.684, -6.868, 23.067], [-7.852, -12.715, 23.067], [-11.684, -10.766, 23.067], [-7.852, -16.613, 23.067], [-11.684, -14.664, 23.067], [-12.962, -4.919, 25.338], [-9.129, -2.97, 25.338], [-12.962, -8.817, 25.338], [-9.129, -6.868, 25.338], [-12.962, -12.715, 25.338], [-9.129, -10.766, 25.338], [-12.962, -16.613, 25.338], [-9.129, -14.664, 25.338], [-10.407, -4.919, 26.848], [-6.575, -2.97, 26.848], [-10.407, -8.817, 26.848], [-6.575, -6.868, 26.848], [-10.407, -12.715, 26.848], [-6.575, -10.766, 26.848], [-10.407, -16.613, 26.848], [-6.575, -14.664, 26.848]]}, "structure_relaxed_by_DFT": {"cell_angstrom": [[-7.664, 0.0, 0.0], [0.0, -15.592, 0.0], [0.0, 0.0, 32.348]], "elements": ["Mo", "Mo", "Mo", "Mo", "Mo", "Mo", "Mo", "Mo", "Mo", "Mo", "Mo", "Mo", "C", "C", "C", "C", "C", "C", "C", "C", "C", "C", "C", "C", "Mo", "Mo", "Mo", "Mo", "Mo", "Mo", "Mo", "Mo", "Mo", "Mo", "Mo", "Mo", "Mo", "Mo", "Mo", "Mo", "Mo", "Mo", "Mo", "Mo", "Mo", "Mo", "Mo", "Mo", "C", "C", "C", "C", "C", "C", "C", "C", "C", "C", "C", "C", "Mo", "Mo", "Mo", "Mo", "Mo", "Mo", "Mo", "Mo", "Mo", "Mo", "Mo", "Mo", "Mo", "Mo", "Mo", "Mo", "Mo", "Mo", "Mo", "Mo", "Mo", "Mo", "Mo", "Mo", "C", "C", "C", "C", "C", "C", "C", "C", "C", "C", "C", "C", "Mo", "Mo", "Mo", "Mo", "Mo", "Mo", "Mo", "Mo", "Mo", "Mo", "Mo", "Mo", "Sb", "Sb", "Sb", "Sb", "Sb", "Sb", "Sb", "Sb", "Sb", "Sb", "Sb", "Sb", "Sb", "Sb", "Sb", "Sb", "Sb", "Sb", "Sb", "Sb", "Sb", "Sb", "Sb", "Sb", "Sb", "Sb", "Sb", "Sb", "Sb", "Sb", "Sb", "Sb", "Sb", "Sb", "Sb", "Sb", "Sb", "Sb", "Sb", "Sb", "Sb", "Sb", "Sb", "Sb", "Sb", "Sb", "Sb", "Sb"], "positions_angstrom": [[-3.366, -8.186, 5.5], [-3.366, -2.988, 5.5], [-3.366, -13.383, 5.5], [-7.199, -10.007, 5.5], [-7.199, -4.809, 5.5], [-7.199, -15.204, 5.5], [-0.824, -7.283, 6.356], [-0.824, -2.085, 6.356], [-0.824, -12.48, 6.356], [-4.656, -5.712, 6.356], [-4.656, -0.514, 6.356], [-4.656, -10.909, 6.356], [-2.696, -6.386, 5.951], [-2.696, -1.188, 5.951], [-2.696, -11.583, 5.951], [-6.528, -6.607, 5.952], [-6.528, -1.41, 5.952], [-6.528, -11.805, 5.952], [-0.053, -9.089, 7.166], [-0.053, -3.892, 7.166], [-0.053, -14.287, 7.166], [-3.885, -9.102, 7.166], [-3.885, -3.905, 7.166], [-3.885, -14.3, 7.166], [-1.97, -10.02, 7.127], [-1.97, -4.823, 7.127], [-1.97, -15.218, 7.127], [-5.802, -8.171, 7.127], [-5.802, -2.974, 7.127], [-5.802, -13.369, 7.127], [-6.932, -5.63, 8.102], [-6.932, -0.432, 8.102], [-6.932, -10.827, 8.102], [-3.101, -7.365, 8.102], [-3.101, -2.167, 8.102], [-3.101, -12.562, 8.102], [-0.57, -8.189, 8.992], [-0.57, -2.992, 8.992], [-0.57, -13.386, 8.992], [-4.404, -10.002, 8.992], [-4.404, -4.805, 8.992], [-4.404, -15.2, 8.992], [-5.556, -7.382, 9.909], [-5.556, -2.185, 9.909], [-5.556, -12.58, 9.909], [-1.724, -5.612, 9.909], [-1.724, -0.414, 9.909], [-1.724, -10.809, 9.909], [-7.485, -6.497, 9.95], [-7.485, -1.299, 9.95], [-7.485, -11.694, 9.95], [-3.652, -6.497, 9.95], [-3.652, -1.299, 9.95], [-3.652, -11.694, 9.95], [-4.813, -9.104, 10.857], [-4.81, -3.904, 10.859], [-4.81, -14.306, 10.869], [-0.984, -9.091, 10.869], [-0.979, -3.89, 10.854], [-0.978, -14.285, 10.868], [-6.746, -9.976, 10.888], [-6.74, -4.774, 10.872], [-6.742, -15.176, 10.898], [-2.912, -8.216, 10.891], [-2.909, -3.02, 10.877], [-2.914, -13.414, 10.891], [-4.081, -5.608, 11.795], [-4.081, -0.426, 11.821], [-4.094, -10.81, 11.807], [-0.253, -7.378, 11.798], [-0.239, -2.191, 11.802], [-0.265, -12.574, 11.82], [-5.334, -8.202, 12.709], [-5.34, -3.004, 12.698], [-5.347, -13.4, 12.714], [-1.524, -9.986, 12.723], [-1.489, -4.801, 12.686], [-1.512, -15.18, 12.723], [-6.483, -5.573, 13.575], [-6.504, -0.38, 13.652], [-6.504, -10.736, 13.592], [-2.68, -7.423, 13.639], [-2.637, -2.227, 13.608], [-2.672, -12.626, 13.618], [-4.587, -6.496, 13.676], [-4.588, -1.303, 13.728], [-4.606, -11.695, 13.694], [-0.754, -6.515, 13.686], [-0.746, -1.311, 13.664], [-0.774, -11.666, 13.732], [-1.958, -9.036, 14.637], [-1.886, -3.896, 14.586], [-1.933, -14.228, 14.658], [-5.746, -9.137, 14.632], [-5.75, -3.97, 14.612], [-5.792, -14.336, 14.611], [-7.665, -8.271, 14.53], [-7.632, -3.049, 14.542], [-7.675, -13.421, 14.529], [-3.835, -9.942, 14.513], [-3.811, -4.768, 14.511], [-3.841, -15.103, 14.551], [-1.143, -5.544, 15.409], [-1.248, -0.361, 15.448], [-1.195, -10.692, 15.484], [-5.166, -7.39, 15.45], [-4.958, -2.334, 15.419], [-5.072, -12.644, 15.432], [-7.26, -5.064, 17.623], [-10.369, -2.197, 16.84], [-7.559, -8.821, 17.256], [-11.054, -5.874, 17.007], [-7.421, -12.605, 17.196], [-11.346, -10.807, 17.156], [-7.053, -17.206, 16.965], [-11.56, -14.342, 17.346], [-12.494, -4.477, 19.092], [-8.65, -3.011, 19.056], [-12.546, -8.386, 18.163], [-8.895, -6.982, 18.966], [-12.822, -12.531, 19.216], [-9.01, -10.862, 18.947], [-12.366, -16.826, 18.678], [-8.904, -14.856, 18.158], [-10.499, -4.95, 21.379], [-6.667, -3.001, 21.379], [-10.499, -8.848, 21.379], [-6.667, -6.899, 21.379], [-10.499, -12.746, 21.379], [-6.667, -10.797, 21.379], [-10.499, -16.644, 21.379], [-6.667, -14.695, 21.379], [-7.944, -4.95, 22.89], [-11.776, -3.001, 22.89], [-7.944, -8.848, 22.89], [-11.776, -6.899, 22.89], [-7.944, -12.746, 22.89], [-11.776, -10.797, 22.89], [-7.944, -16.644, 22.89], [-11.776, -14.695, 22.89], [-13.054, -4.95, 25.161], [-9.222, -3.001, 25.161], [-13.054, -8.848, 25.161], [-9.222, -6.899, 25.161], [-13.054, -12.746, 25.161], [-9.222, -10.797, 25.161], [-13.054, -16.644, 25.161], [-9.222, -14.695, 25.161], [-10.499, -4.95, 26.671], [-6.667, -3.001, 26.671], [-10.499, -8.848, 26.671], [-6.667, -6.899, 26.671], [-10.499, -12.746, 26.671], [-6.667, -10.797, 26.671], [-10.499, -16.644, 26.671], [-6.667, -14.695, 26.671]]}, "work_of_adhesion_is_capped": "The calculated work to part is larger than the metal's own work of cohesion, so the work of adhesion is the latter. The work to part is the interface's, and a margin of under about 0.1 J/m² doesn't settle which would break first.", "notes_on_the_results": {"warnings": ["The first layer's atoms have moved sideways against one another by 0.6 Å in rms, so that layer has turned or rearranged under the rest of the film, and the results are for that structure. In PET-MAD this placing takes 1.71 J/m² to part, against a median of 1.68 for all 16."]}, "run_times": ["search of a film's placings with PET-MAD (156 atoms): 109 s on 16 vCPUs (AMD EPYC).", "r²SCAN+rVV10 relaxation of a slab, 5 runs (48 to 156 atoms): 53 to 1,415 s each on 16 vCPUs (AMD EPYC, Intel Xeon)."]}